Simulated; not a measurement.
{"formula": "SrAl", "space_group": "Pmmn", "property": "relaxed structure and formation energy", "method": {"name": "r²SCAN", "program": "dft", "known_error": "On alloys and other crystals with few anions or none in our tests, it missed measured formation enthalpies by 0.05 eV per atom and volumes by 1.5% on average. Its competing phases and elements may have used any of our builds. Put on one zero, their energies agreed within 0.13 meV per atom in nine of ten, but about one magnetic run in fifty ended in another state."}, "notes": ["A learned potential took the relaxation's first steps, and DFT finished it. No distortion of lower symmetry was looked for, except any that an order of spins or orbitals brings, so the crystal may be unstable against one.", "The hull is built from a list of measured and predicted phases of these elements, in the same method. Most of those were relaxed by a learned potential and then loosely by DFT, which in a few left the potential's cell as it was.", "The states at the Fermi level are averaged over about 0.1 eV.", "A label such as Sr1 counts that element's sites, in the structure's order.", "The formation energy is relative to fcc Sr (ferromagnetic in r²SCAN, unlike the real metal; the moments lower that metal by about 8 meV per Sr atom) and fcc Al."], "caution": "Some of these results are doubtful; see the notes after them.", "structure": {"origin_choice": 2, "cell": {"a": 5.892, "b": 9.986, "c": 10.314}, "sites": [["Sr", "2a", 0.25, 0.25, -0.0009], ["Sr", "4e", 0.25, 0.0656, 0.4164], ["Sr", "4e", 0.25, 0.5514, 0.8125], ["Al", "2b", 0.25, 0.75, 0.5407], ["Al", "4e", 0.25, 0.6132, 0.135], ["Al", "4f", 0.0052, 0.25, 0.6847]], "relaxed_in": "r²SCAN", "before_relaxation": {"source": "a guess, made by putting other elements into another crystal's structure, and relaxing or resizing it with learned potentials", "space_group": "Pmmn", "origin_choice": 2, "cell": {"a": 5.989, "b": 9.933, "c": 10.291}, "sites": [["Sr", "2a", 0.25, 0.25, 0.0023], ["Sr", "4e", 0.25, 0.0659, 0.4164], ["Sr", "4e", 0.25, 0.551, 0.8096], ["Al", "2b", 0.25, 0.75, 0.5419], ["Al", "4e", 0.25, 0.6121, 0.1327], ["Al", "4f", 0.0022, 0.25, 0.6862]]}}, "values": {"formation_energy_eV_per_atom": -0.244, "energy_above_hull_meV_per_atom": 15, "cohesive_energy_eV_per_atom": 2.94, "band_gap_eV": 0.0, "states_at_fermi_level_per_eV_per_atom": 0.42, "unenhanced_sommerfeld_coefficient_mJ_per_K2_per_mol_of_atoms": 1.0, "density_g_per_cm3": 3.14, "volume_Å3_per_atom": 30.34, "magnetic_order": "ferromagnetic", "kind_of_order_is_decided_in_this_method": false, "net_moment_μB_per_formula_unit": 0.12, "dimensions_of_bonding": 3, "is_polar": false, "nearest_neighbours_Å": {"Al–Al": 2.73, "Sr–Al": 3.38}, "neighbours": {"Sr1": "8 Al (4 at 3.53, 2 at 3.55 and 2 at 3.89 Å) and 6 Sr (2 at 3.57 and 4 at 4.05 Å)", "Sr2": "8 Al at 3.40 to 3.64 Å and 6 Sr (5 at 3.66 to 3.78 and 1 at 4.25 Å)", "Sr3": "6 Al at 3.38 to 3.59 Å and 7 Sr at 3.57 to 4.25 Å", "Al1": "2 Al at 2.77 Å (66° apart) and 8 Sr (2 at 3.40, 2 at 3.43 and 4 at 3.50 Å)", "Al2": "3 Al (1 at 2.73 and 2 at 2.75 Å) and 7 Sr at 3.38 to 3.89 Å", "Al3": "5 Al at 2.75 to 3.01 Å and 7 Sr at 3.55 to 3.64 Å [icosahedron]"}, "lowest_mixture_of_other_formulas": [{"formula": "Sr8Al7", "space_group": "P2_13", "share_of_atoms": 0.625, "formation_energy_eV_per_atom": -0.244, "structure_is_from": "the Materials Project"}, {"formula": "Sr4Al5", "space_group": "P6_3/mmc", "share_of_atoms": 0.375, "formation_energy_eV_per_atom": -0.282, "structure_is_by_analogy": true}], "energy_above_that_mixture_meV_per_atom": 15}, "measured": ["Measured on SrAl (phase not stated): density 2.782 g/cm³ (X-ray density)."], "notes_on_the_results": {"notes": ["Learned potentials relaxed some other structures of this formula and put them higher, and DFT didn't calculate them, so one may still be lower. The nearest are in space groups P2_13 and Fdd2, and are estimated to lie about 40 and 45 meV per atom higher.", "The relaxed crystal is itself among the listed phases, one built by analogy with a form of EuAl.", "The magnetic order is undecided, since a rougher run with opposed spins, which are slight within the atomic spheres, ended near or below parallel spins and wasn't followed up. DFT often gives a metal weak moments that the real one lacks, so this one's may not be real."]}, "run_times": {"relaxation_and_ground_state": ["The learned potential PET-MAD, first guess at the structure, which DFT may not use (20 atoms): 11 s on 4 vCPUs (AMD EPYC).", "r²SCAN single point, 2 runs (20 atoms): 17 s (54 k-points, light settings) and 40 s (16 k-points, spin-polarised) on 4 vCPUs (AMD EPYC).", "r²SCAN single point, 11 runs (20 atoms, spin-polarised): from 12 s to 65 s (both of those: 54 k-points, light settings) on 16 vCPUs (AMD EPYC), summing to 4.8 min.", "r²SCAN relaxation (20 atoms, 60 k-points, spin-polarised, 4 steps): 38 s on 16 vCPUs (AMD EPYC).", "r²SCAN single point with band energies (20 atoms, 160 k-points, bands at 102 k-points, spin-polarised): 47 s on 16 vCPUs (AMD EPYC).", "Together these used 1.7 vCPU-hours."]}}